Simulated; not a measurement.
{"formula": "K2MnCl5", "space_group": "I4mm", "property": "magnetocrystalline anisotropy and orbital moments", "method": {"name": "r²SCAN with spin–orbit coupling, in the projected form, by second variation", "program": "dft", "known_error": "Our tests hardly cover such a crystal, and so don't give its error. r²SCAN has no unique form for spins that can tilt. On 60 random magnets with small cells, in the DFT code but with older PAW data and coarser k-meshes, the spin–orbit part in its multicollinear form, which we trust less, differed from the projected form's by a median of 21%, and had the other sign for 6. In the projected form, second variation came within 10% of self-consistent runs for 56 of the 58 of those that had both."}, "notes": ["The anisotropy field is 2K/M, the magnetic hardness is √(K/μ₀M²), and the bound on the energy product is for a coercivity as large as that field.", "The anisotropy is for 0 K, and includes the dipolar energy. We haven't tested the orbital moments against measurements.", "An element's sites are numbered as they come in the structure.", "The remaining notes are on the crystal's structure and ground state.", "In our tests on five chlorides and bromides, the gap in r²SCAN with a U was up to 1.5 eV too narrow.", "r²SCAN+U+rVV10 can choose the wrong magnetic order, or give one to a crystal that really has none."], "caution": "Some of these results are doubtful; see the notes after them.", "structure": {"cell": {"a": 7.075, "c": 8.922}, "sites": [["K", "4b", 0, 0.5, 0], ["Mn", "2a", 0, 0, 0.2202], ["Cl", "2a", 0, 0, 0.9597], ["Cl", "8c", 0.2273, 0.2273, 0.2575]], "relaxed_in": "r²SCAN+U+rVV10 (U = 1.7 eV on Mn)", "starting_structure": "a calculated one from the Alexandria database"}, "values": {"anisotropy_constant_MJ_per_m3": 0.18, "anisotropy_energy_meV_per_magnetic_atom": 0.26, "easy_axis": "c", "direction_is_clear_of_the_known_error": null, "anisotropy_field_T": 2.2, "magnetic_hardness_parameter": 2.3, "bound_on_the_energy_product_kJ_per_m3": 9, "spin_magnetisation_T": 0.21, "orbital_moments_μB": {"spins along c": {"Mn": -0.007, "Cl1": 0.0}, "spins along a": {"Mn": 0.006, "Cl1": 0.002}}}, "ground_state": {"method": "r²SCAN+U+rVV10", "program": "dft", "energy_above_hull_meV_per_atom": 47, "magnetic_order": "ferromagnetic"}, "notes_on_the_results": {"notes": ["These values may be far off, even in sign, since it is an insulator whose Mn has 4 of one spin's d orbitals, and none of the other's, over 80% full.", "Spin–orbit coupling is added to the collinear state by second variation. In r²SCAN the spin moments within atomic spheres are Mn 3.58, Cl1 0.09 μB. This calculation leaves out the U, so its moments and gap differ from the ground state's. Without spin–orbit coupling, and on a rough k-mesh, the gap is about 0.9 eV.", "The easy axis comes out as c. Spins at right angles to it, along a, cost 0.257 meV per magnetic atom more, so K = 0.184 MJ/m³, to within about 0.005 from the k-points and their smearing. In our tests on insulators semilocal functionals have missed by as much as this K, so which direction is easiest is in some doubt.", "In meV per magnetic atom, the energy along a less that along c is made of +0.250 from spin–orbit coupling in second variation and +0.007 from the dipolar fields between the atoms (without a sample's shape). Half the change in each element's spin–orbit energy is K +0.000, Mn +0.362, Cl −0.109. That splits what two elements cause together equally between them, and would add up to the first part if second order were exact.", "Orbital moments are means over a site's atoms, projected on orthogonalised (Löwdin) atomic orbitals, in second variation, and positive where parallel to the atom's spin.", "The dipolar part is summed over the spin density of the run without spin–orbit coupling. It leaves out each atom's field on itself, taking an atom to be all the points that lie nearest to it. With touching spheres as the atoms, it would be +0.015 meV per magnetic atom, in place of +0.007.", "In its projected form, r²SCAN sees the spin density only along the direction that is being tested, so a tilt of the spins away from that direction has no exchange field.", "The finest k-mesh has 600 points, with a smearing of 0.05 eV. The directions are compared by their free energies at that smearing. The PAW data and the cutoff, of 528 eV, are the defaults of the DFT code."]}, "run_times": {"this_property": ["r²SCAN single point (8 atoms, 75 k-points, spin-polarised): 26 s on 4 vCPUs (Intel Xeon).", "NumPy and SciPy, dipolar sum over the spin density: 10 s on 4 vCPUs (Intel Xeon).", "r²SCAN single point with force-theorem magnetic anisotropy, continued from the converged state (8 atoms, 75 k-points, 600-point k-mesh for the non-self-consistent bands, spin-polarised): 2.5 min on 4 vCPUs (Intel Xeon).", "Together these used 12 vCPU-minutes."]}}